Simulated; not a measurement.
{"formula": "Sc3InS6", "space_group": "R3", "property": "Raman spectrum", "method": {"name": "harmonic modes at Γ, from force constants, Born charges and Raman tensors by perturbation theory in r²SCAN, with Placzek's formula for a powder's areas at 532 nm and 300 K, off resonance", "program": "The DFT code, with our own scripts for the modes, their symmetries and their areas", "known_error": "In our tests on 40 insulators, half of 110 measured Raman lines were met within 1.4%, and nine in ten within 7%; the line of largest area was the one that is measured strongest in 8 of 10 crystals (whose spectra we took from memory), and no efficiency was set against a measured one."}, "notes": ["Strongest means of largest area. Widths aren't calculated, and a narrow line may stand taller.", "Only a few kinds of bond are examined in naming a mode's motion, so it may also stretch others.", "Stability away from Γ wasn't calculated.", "The remaining notes are on the crystal's structure and ground state.", "The gap in r²SCAN is typically 20 to 30% too narrow, by our tests."], "caution": "Some of these results are doubtful; see the notes after them.", "values": {"lines_allowed_by_symmetry": 18, "strongest_line_cm-1": 324, "strongest_line_percent_of_area": 16, "strongest_line_efficiency_1e-9_per_cm_per_sr": 600, "total_efficiency_1e-9_per_cm_per_sr": 3900, "lines": [{"frequency_cm-1": 91, "symmetry": "A", "area_percent_of_strongest": 7, "kinetic_energy_and_motion": "In 57%, Sc 23%, S 21%"}, {"frequency_cm-1": 112, "symmetry": "E", "area_percent_of_strongest": 23, "kinetic_energy_and_motion": "In 58%, Sc 28%"}, {"frequency_cm-1": 140, "symmetry": "A", "area_percent_of_strongest": 53, "kinetic_energy_and_motion": "Sc 66%, S 28%"}, {"frequency_cm-1": 140, "symmetry": "E", "area_percent_of_strongest": 50, "kinetic_energy_and_motion": "S 83%, Sc 16%"}, {"frequency_cm-1": 157, "symmetry": "E", "area_percent_of_strongest": 21, "kinetic_energy_and_motion": "Sc 50%, S 48%"}, {"frequency_cm-1": 167, "symmetry": "A", "area_percent_of_strongest": 28, "kinetic_energy_and_motion": "S 70%, Sc 28%"}, {"frequency_cm-1": 185, "symmetry": "E", "area_percent_of_strongest": 62, "kinetic_energy_and_motion": "S 74%, Sc 24%"}, {"frequency_cm-1": 214, "symmetry": "A", "area_percent_of_strongest": 14, "kinetic_energy_and_motion": "S 73%, Sc 24%"}, {"frequency_cm-1": 234, "symmetry": "E", "area_percent_of_strongest": 74, "kinetic_energy_and_motion": "S 72%, Sc 25%; stretches Sc–S"}, {"frequency_cm-1": 253, "symmetry": "E", "area_percent_of_strongest": 60, "kinetic_energy_and_motion": "Sc 51%, S 43%"}, {"frequency_cm-1": 256, "symmetry": "A", "area_percent_of_strongest": 16, "kinetic_energy_and_motion": "S 73%, Sc 24%; stretches Sc–S"}, {"frequency_cm-1": 265, "symmetry": "E", "area_percent_of_strongest": 12, "kinetic_energy_and_motion": "S 51%, Sc 49%; stretches Sc–S"}, {"frequency_cm-1": 279, "symmetry": "A", "area_percent_of_strongest": 4, "kinetic_energy_and_motion": "S 53%, Sc 45%; stretches Sc–S"}, {"frequency_cm-1": 285, "symmetry": "E", "area_percent_of_strongest": 36, "kinetic_energy_and_motion": "S 85%; stretches Sc–S"}, {"frequency_cm-1": 295, "symmetry": "A", "area_percent_of_strongest": 26, "kinetic_energy_and_motion": "S 61%, Sc 38%; stretches Sc–S"}, {"frequency_cm-1": 319, "symmetry": "A", "area_percent_of_strongest": 45, "kinetic_energy_and_motion": "S 78%, Sc 22%; stretches Sc–S"}, {"frequency_cm-1": 324, "symmetry": "E", "area_percent_of_strongest": 100, "kinetic_energy_and_motion": "S 87%; stretches Sc–S"}, {"frequency_cm-1": 347, "symmetry": "A", "area_percent_of_strongest": 12, "kinetic_energy_and_motion": "S 100%; stretches Sc–S"}], "optical_modes_by_where_symmetry_allows_them": {"Raman and infrared": "9A + 9E"}, "mean_electronic_permittivity": 7.56}, "structure": {"cell": {"a": 6.495, "c": 17.626}, "sites": [["Sc", "3a", 0, 0, 0], ["Sc", "3a", 0, 0, 0.1958], ["Sc", "3a", 0, 0, 0.5049], ["In", "3a", 0, 0, 0.7017], ["S", "9b", 0.0015, 0.69, 0.5972], ["S", "9b", 0.0107, 0.3102, 0.0975]], "relaxed_in": "r²SCAN", "starting_structure": "a calculated one from the Alexandria database"}, "ground_state": {"method": "r²SCAN", "program": "dft", "energy_above_hull_meV_per_atom": 45, "magnetic_order": "none"}, "notes_on_the_results": {"notes": ["The line at 234 cm⁻¹ is 74% as strong as the strongest, so the calculation's error could make them change places.", "For the three strongest lines, the sites with at least 15% of the kinetic energy are: S2 (46%) and S1 (41%) in the E line at 324 cm⁻¹; S1 (39%) and S2 (34%) in the E line at 234 cm⁻¹; S2 (45%), S1 (29%) and Sc2 (18%) in the E line at 185 cm⁻¹. An element's sites are numbered in the structure's order.", "With a least direct gap of only 2.17 eV in r²SCAN, the Raman strengths are rough, and in our test a gap of 1.2 eV gave ZnO the wrong strongest line. They grow fast as a gap narrows, so any error in the gap shows in them, and a laser of 2.33 eV that is near the real gap, or above it, gives other strengths, by resonance.", "Polar modes are given at their transverse frequencies, with only the Raman area that is scattered within about 15 cm⁻¹ of those. Their longitudinal and oblique waves scatter at other frequencies, up to 392 cm⁻¹, and are left out of the lines, the total and the shares."]}, "run_times": {"this_property": ["r²SCAN DFPT Γ-point phonons, permittivity and Born charges with their ground state (10 atoms, 81 k-points, further k-points of its own for the field's response): 5 s on one H100 GPU.", "r²SCAN DFPT Raman tensors and χ⁽²⁾ with their ground state (10 atoms, 4×4×4 k-mesh, further k-points of its own for the field's response): 2.3 min on 16 vCPUs (Intel Xeon).", "Together these used 37 vCPU-minutes and 5 s of an H100."]}}